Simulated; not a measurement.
{"formula": "Y2Co3Ga", "space_group": "P6_3/mmc", "property": "plasma frequency and Fermi velocity", "method": {"name": "r²SCAN", "program": "The DFT code and BoltzTraP2 26.3.1", "known_error": "In our tests on 28 metals, its plasma frequencies missed the measured ones by 13% in the median and were mostly too high, most of all in the magnets Fe and FeSn, at 1.7 and 2.6 times the measured."}, "notes": ["BoltzTraP2 interpolated the bands from 1397 irreducible k-points. The sums over the Fermi surface are at 300 K, without spin–orbit coupling. The plasma frequency is Drude's, unscreened. All electrons are taken to have one mean free path λ, which isn't calculated. Correlations that make electrons heavier are left out.", "These are the figures of the magnetic order that is given, and can change much with that order.", "The remaining notes are on the crystal's structure and ground state.", "r²SCAN puts the magnetic metals Cr, Fe and Co too low in energy beside many of their compounds, so one that has been made can seem unstable, most of all where that element is among its competing phases.", "r²SCAN can give a metal moments that are too large, or that the real one lacks, and can choose the wrong order."], "structure": {"cell": {"a": 5.137, "c": 8.709}, "sites": [["Y", "4f", "1/3", "2/3", 0.0702], ["Co", "6h", 0.8275, 0.655, 0.25], ["Ga", "2a", 0, 0, 0]], "relaxed_in": "r²SCAN", "starting_structure": "a calculated one from the Alexandria database"}, "values": {"plasma_frequency_eV": 2.26, "rms_fermi_velocity_1e5_m_per_s": 2.67, "resistivity_times_mean_free_path_1e-16_ohm_m2": 32.4, "lowest_plasma_frequency_eV": 1.63, "highest_plasma_frequency_eV": 3.16, "resistivity_times_mean_free_path_along_best_axis_1e-16_ohm_m2": 19.2, "resistivity_times_mean_free_path_along_worst_axis_1e-16_ohm_m2": 49.4, "spin_polarisation_of_current_percent": 20}, "ground_state": {"method": "r²SCAN", "program": "dft", "energy_above_hull_meV_per_atom": 70, "magnetic_order": "ferromagnetic"}, "notes_on_the_results": {"notes": ["The plasma frequency is 1.63 eV in the ab plane and 3.16 along c, with a root mean square of 2.26.", "The resistivity times λ is 49.4 × 10⁻¹⁶ Ω m² in the ab plane and 19.2 along c, with a harmonic mean of 32.4.", "The mean plasma frequency is 1.75 eV for the majority spin and 1.43 eV for the minority spin, which add in squares. In these sums the two spins have 0.10 and 0.36 states per eV and atom, with root-mean-square velocities of 4.49 and 1.90 × 10⁵ m/s. With one relaxation time, the current's spin polarisation is 20%, in favour of the majority spin."]}, "run_times": {"this_property": ["r²SCAN single point with band energies, 12 runs (12 atoms, 600 k-points, spin-polarised): from 15 s (bands at 48 k-points) to 40 s (bands at 320 k-points) on 16 vCPUs (AMD EPYC), summing to 6.3 min.", "BoltzTraP2, band interpolation and Boltzmann transport, 5 runs (12 atoms): from 6 s (15 bands, 48 irreducible k-points) to 23 s (16 bands, 1,397 irreducible k-points) on 4 vCPUs (Intel Xeon), summing to 51 s.", "Together these used 1.8 vCPU-hours."]}}